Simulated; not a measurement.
{"formula": "Sc3In", "space_group": "Pm-3m", "property": "dilute substitutional solute", "of": {"solute": "Zn"}, "method": {"name": "r²SCAN supercell, relaxed in a fixed cell and corrected for its strain", "program": "dft", "known_error": "In pure non-magnetic metals, plain r²SCAN missed 22 measured heats of solution by 0.13 eV on average and up to 0.5, 32 changes of volume by 0.6 Å³ and up to 3.8, with transition metals' the worst, and 18 bindings with a vacancy by 0.07 eV and up to 0.2, and all three heats at saturation were 0.3 to 0.7 eV too high; no compound was checked; no magnet was checked in this functional."}, "notes": ["One atom of Zn took the place of one of In or Sc in a ferromagnetic supercell of 48 atoms that repeats every 11.1 Å, and the atoms were relaxed in the fixed cell. Each of two unlike sites was calculated.", "The remaining notes are on the crystal's structure and ground state.", "A real form can lie above another if it is made at high pressure or temperature. DFT can also misrank two forms, as r²SCAN puts rutile above anatase, and hcp Co above bcc.", "r²SCAN can give a metal moments that are too large, or that the real one lacks, and can choose the wrong order."], "values": {"replaces": "In", "heat_of_solution_from_its_element_eV": -0.38, "chemical_potential_of_the_replaced_atom_for_that_heat_from_its_element_eV": -1.46, "heat_of_solution_at_saturation_eV": 0.51, "change_of_volume_Å3_per_solute_atom": -7.2}, "structure": {"cell": {"a": 4.525}, "sites": [["Sc", "3c", 0, 0.5, 0.5], ["In", "1a", 0, 0, 0]], "relaxed_in": "r²SCAN", "starting_structure": "a calculated one from the Materials Project"}, "ground_state": {"method": "r²SCAN", "program": "dft", "energy_above_hull_meV_per_atom": 17, "magnetic_order": "ferromagnetic"}, "notes_on_the_results": {"notes": ["Its heat of solution on In is −0.38 eV, counted from hcp Zn (space group P6_3/mmc), so dissolving it gives off heat. That is for the growth of the host that favours the solute most, with a chemical potential, counted from the element at 0 K, of −1.46 eV for In, in equilibrium with elemental Sc. The heat would be 0.16 eV on Sc, in the growth that favours each. So those differences needn't be site preferences. The Zn prefers the site of In to that of Sc by 0.56 eV where the host is grown poorest in In, and the site of In to that of Sc by 0.46 eV where it is poorest in Sc. At saturation the heat on In is 0.51 eV, with chemical potentials, counted from the elements at 0 K, of −0.89 eV for Zn and −1.46 eV for In, in equilibrium with elemental Sc and solid Sc₂Zn from OQMD. That heat depends on how stable solid Sc₂Zn really is, for which only a predicted structure was used. The higher the heat at saturation, the less dissolves.", "With the Zn on In, relaxing moves the nearest atoms: 12 Sc by 0.03 Å inwards. The Zn stays on the site, and as nearest neighbours has 12 Sc at 3.17 Å. By the cell's stress and the host's bulk modulus, each atom of Zn would shrink the crystal by 7.2 Å³, or 31% of a mean atom's volume. The Zn has next to no moment. It changes the crystal's net moment by −0.82 μB.", "On Sc the Zn would change the volume by −8.8 Å³, and has 8 Sc at 3.09 Å and 4 In at 3.27 Å.", "No site between the atoms was calculated. Each cell was relaxed again after the Zn had been pushed 0.3 Å off its place, so that no symmetry could hold it. That gained no more than 0.02 eV. A lower form may still have been missed. Zero-point motion and the entropy of vibrations are left out.", "The remaining notes are on the crystal's structure and ground state.", "The crystal lies 17 meV per atom above another structure of this formula, a measured one (COD 2310365) in space group P6_3/mmc."]}, "run_times": {"this_property": ["Choice of a supercell: 4 s on 16 vCPUs (AMD EPYC).", "r²SCAN single point (4 atoms, 1,620 k-points, spin-polarised): 1.9 min on 4 vCPUs (Intel Xeon 6975P-C).", "r²SCAN single point, 4 runs (spin-polarised): from 30 s (4 atoms, 1,620 k-points) to 9.9 min (48 atoms, 135 k-points) on 16 vCPUs, summing to 19 min.", "r²SCAN relaxation in a fixed cell, 6 runs (48 atoms, 20 k-points, spin-polarised): from 37 s (3 steps) to 3.5 min (5 steps) on 16 vCPUs, summing to 12 min.", "Together these used 8.3 vCPU-hours.", "Its runs, timed or not, include those on the perfect crystal, but not any shared ones behind its elements' energies and its competing phases."]}}